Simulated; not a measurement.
{"formula": "LiAg2VS4", "space_group": "I-42m", "property": "electric field gradients and quadrupole couplings", "method": {"name": "r²SCAN", "program": "dft", "known_error": "In our tests on 74 crystals, 83 quadrupole couplings of various elements lay typically 10% from the measured ones, and within 25% four times in five, though small ones can be far off."}, "notes": ["The gradients are for atoms at rest. Vzz is the tensor's principal value of largest size. A coupling is the size of eQVzz/h, for the isotope's tabulated quadrupole moment Q (Stone, IAEA, INDC(NDS)-0833, 2021).", "The remaining notes are on the crystal's structure and ground state.", "r²SCAN puts Cu's and Ag's filled d levels too high, so such a compound's gap is typically 0.6 to 1.1 eV too narrow, and can close."], "structure": {"cell": {"a": 5.62, "c": 10.996}, "sites": [["Li", "2a", 0, 0, 0], ["Ag", "4d", 0, 0.5, 0.25], ["V", "2b", 0, 0, 0.5], ["S", "8i", 0.2255, 0.2255, 0.3896]], "relaxed_in": "r²SCAN", "starting_structure": "a calculated one from the Alexandria database"}, "values": {"sites": {"Li": {"Vzz_1e21_V_per_m2": 0.097, "asymmetry": 0.0, "isotope": "7Li", "quadrupole_coupling_size_MHz": 0.094, "highest_NQR_line_MHz": 0.047}, "Ag": {"Vzz_1e21_V_per_m2": -2.66, "asymmetry": 0.0}, "V": {"Vzz_1e21_V_per_m2": 1.46, "asymmetry": 0.0, "Vzz_axis": "along c", "isotope": "51V", "quadrupole_coupling_size_MHz": 1.83, "highest_NQR_line_MHz": 0.392}, "S": {"Vzz_1e21_V_per_m2": -3.03, "asymmetry": 0.04, "isotope": "33S", "quadrupole_coupling_size_MHz": 5.08, "highest_NQR_line_MHz": 2.54}}}, "ground_state": {"method": "r²SCAN", "program": "dft", "energy_above_hull_meV_per_atom": 7, "magnetic_order": "none"}, "notes_on_the_results": {"notes": ["By Löwdin's projections, V's d orbitals hold 3.68 electrons, and dxy + dx²−y² − (dxz + dyz)/2 − dz² is +0.08, with z along the axis of Vzz. These counts move charge from anions to cations, so they compare only between sites with like neighbours, and to about 0.03 electron. A positive imbalance makes Vzz more positive, but uneven p orbitals, which aren't counted, often outweigh it."]}, "run_times": {"this_property": ["r²SCAN single point with electric field gradients (8 atoms, 245 k-points): 13 s on 4 vCPUs (Intel Xeon).", "r²SCAN single point (8 atoms, 245 k-points): 16 s on 4 vCPUs (Intel Xeon).", "Together these used 1.9 vCPU-minutes."]}}